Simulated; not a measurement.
{"formula": "Zn2TaN3", "space_group": "Cmc2_1", "property": "lattice thermal conductivity", "of": {"temperature_K": 300}, "method": {"name": "the phonons' Boltzmann equation with three-phonon, four-phonon and isotope scattering, and wave-like tunnelling between branches, on forces from r²SCAN", "program": "The DFT code, phono3py 4.13 and FourPhonon 1.3, with our own scripts for the force constants", "known_error": "In our test of r²SCAN near 300 K on 44 crystals that are bonded in three dimensions, it lay typically 13% above single crystals' measured values and 50% above polycrystals', and one in ten was off by a factor of 2."}, "notes": ["The crystal is taken as perfectly ordered, and any mixing of its elements on one kind of site, as in a solid solution, would usually lower the conductivity, and greatly if their masses differ widely.", "The conductivity is a mean over directions, for the perfect lattice as it is at 0 K, whether or not that survives to this temperature.", "The force constants were fitted to the forces in 118 randomly displaced supercells, with Born charges found by perturbation theory with r²SCAN.", "The strongest bonds set the cubic forces' share, which says little of a loosely held atom.", "The carriers' medians are weighted by the heat that each mode carries, and that of the free path needn't be the product of the other two. These medians follow whichever modes still carry the heat, so more scattering can raise them.", "Branches are counted from the lowest at each wavevector.", "The phonons' mesh has 810 wavevectors, and a listed mode's share of the heat is that of all its equivalent wavevectors together. The modes nearest Γ also stand for the longer waves that the mesh misses, so their shares, and those of the lowest frequencies, depend on the mesh.", "Tunnelling between branches is in the conductivity, and is left out of the shares of the heat and of the medians.", "The grains' walls are taken to scatter every phonon. The values by axis within one grain have the bulk crystal's tunnelling.", "Wavevectors q are in the reciprocal axes of the conventional cell.", "The values leave out spin–orbit coupling.", "The remaining notes are on the crystal's structure and ground state.", "The gap in r²SCAN is typically 20 to 30% too narrow, by our tests."], "structure": {"cell": {"a": 9.798, "b": 5.733, "c": 5.376}, "sites": [["Zn", "8b", 0.1721, 0.1616, 0], ["Ta", "4a", 0, 0.3298, 0.4902], ["N", "4a", 0, 0.3462, 0.8588], ["N", "8b", 0.1596, 0.1699, 0.3776]], "relaxed_in": "r²SCAN", "starting_structure": "a calculated one from the Materials Project"}, "values": {"conductivity_W_per_m_K": 23, "conductivity_by_axis_W_per_m_K": {"a": 21, "b": 22, "c": 25}, "isotopically_pure_conductivity_W_per_m_K": 24, "conductivity_in_100_nm_grains_W_per_m_K": 11, "conductivity_by_axis_within_one_100_nm_grain_W_per_m_K": {"a": 9.9, "b": 10, "c": 12}, "frequency_below_which_heat_is_carried_in_100_nm_grains_cm-1": {"50%": 85, "90%": 171}, "percent_of_heat_by_the_lowest_three_branches_in_100_nm_grains": 61, "lattice_thermal_diffusivity_mm2_per_s": 9.1, "isochoric_heat_capacity_MJ_per_m3_K": 2.5, "heat_carriers": {"median_free_path_nm": 120, "median_speed_km_per_s": 2.6, "median_lifetime_ps": 41, "percent_of_heat_capacity_that_carries_half_the_heat": 1.4}, "frequency_below_which_heat_is_carried_cm-1": {"50%": 61, "90%": 143}, "percent_of_heat_by_frequency_cm-1": {"0 to 20": 8, "20 to 40": 20, "40 to 60": 20, "60 to 80": 19, "80 to 100": 11, "100 to 120": 6, "120 to 140": 5, "140 to 160": 4, "160 to 180": 3, "over 180": 4}, "percent_of_heat_by_branch": {"1": 30, "2": 29, "3": 20, "4": 2, "5": 2, "6": 2, "7 to 36": 15}, "modes_that_carry_the_most_heat": [{"branch": 3, "at": "q = (0, 1/9, 0)", "equivalent_wavevectors": 2, "frequency_cm-1": 36, "speed_km_per_s": 5.5, "lifetime_ps": 150, "percent_of_heat": 2.4}, {"branch": 3, "at": "q = (0, 0, 1/9)", "equivalent_wavevectors": 2, "frequency_cm-1": 40, "speed_km_per_s": 5.6, "lifetime_ps": 120, "percent_of_heat": 2.1}, {"branch": 2, "at": "q = (1/5, 1/9, 1/9)", "equivalent_wavevectors": 8, "frequency_cm-1": 33, "speed_km_per_s": 2.8, "lifetime_ps": 140, "percent_of_heat": 1.8}, {"branch": 2, "at": "q = (1/5, 1/9, 0)", "equivalent_wavevectors": 4, "frequency_cm-1": 27, "speed_km_per_s": 2.8, "lifetime_ps": 230, "percent_of_heat": 1.8}, {"branch": 3, "at": "q = (0, 1/9, 1/9)", "equivalent_wavevectors": 4, "frequency_cm-1": 50, "speed_km_per_s": 5.3, "lifetime_ps": 63, "percent_of_heat": 1.6}, {"branch": 1, "at": "q = (0, 0, 1/9)", "equivalent_wavevectors": 2, "frequency_cm-1": 18, "speed_km_per_s": 2.6, "lifetime_ps": 400, "percent_of_heat": 1.6}, {"branch": 1, "at": "q = (1/5, 0, 0)", "equivalent_wavevectors": 2, "frequency_cm-1": 18, "speed_km_per_s": 2.7, "lifetime_ps": 350, "percent_of_heat": 1.4}, {"branch": 3, "at": "q = (1/5, 1/9, 1/9)", "equivalent_wavevectors": 8, "frequency_cm-1": 61, "speed_km_per_s": 5.1, "lifetime_ps": 32, "percent_of_heat": 1.4}], "heat_capacity_weighted_anharmonic_linewidth_percent_of_frequency": 0.82, "cubic_forces_at_classical_thermal_displacements_percent_of_harmonic": 16, "four_phonon_percent_of_heat_carrying_phonons_scattering": 7, "tunnelling_percent_of_conductivity": 1}, "ground_state": {"method": "r²SCAN", "program": "dft", "energy_above_hull_meV_per_atom": 0, "magnetic_order": "none"}, "notes_on_the_results": {"notes": ["The conductivity would be 8% higher without four-phonon scattering, and unchanged in the relaxation-time approximation.", "Our own correction for the longest sound waves, which phono3py's mesh samples poorly, gives 11% of the conductivity.", "By the fitted force constants, the lowest optical mode at Γ is 96 cm⁻¹, moving the atoms mostly along a, with 46% of its kinetic energy on Ta and 46% on Zn; and the lowest mode of the waves that double the cell, at q = (0, 0, 1/2), is 72 cm⁻¹, moving the atoms mostly along a, with 48% of its kinetic energy on Ta and 42% on Zn.", "A separate calculation of its harmonic spectrum, by frozen waves, found no imaginary mode at its own wavevectors."]}, "run_times": {"this_property": ["Drawing of randomly displaced supercells: 1 s on 4 vCPUs (AMD EPYC).", "r²SCAN single point, 54 runs: from 15 s (36 atoms, 9 k-points) to 37 s (48 atoms, 2×2×2 k-mesh) on 4 vCPUs (AMD EPYC), summing to 21 min.", "r²SCAN single point, 68 runs: from 8 s (60 atoms, 6 k-points) to 18 s (60 atoms, 12 k-points) on 16 vCPUs, summing to 14 min.", "r²SCAN DFPT permittivity and Born charges with their ground state (12 atoms, 90 k-points, further k-points of its own for the field's response): 26 s on 4 vCPUs (Intel Xeon 6975P-C).", "phono3py and FourPhonon, phonon Boltzmann transport with three-phonon scattering and randomly sampled four-phonon processes, after a fit of force constants to given forces (12 atoms, 810 three-phonon q-points): 3.4 min on 16 vCPUs (Intel Xeon).", "Together these used 5.9 vCPU-hours."]}}